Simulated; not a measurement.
{"formula": "Mg5Rh2Ir", "space_group": "I4/mmm", "property": "orbital make-up of the electronic states", "method": {"name": "r²SCAN, with Löwdin's projections of the states", "program": "our DFT code", "known_error": "In our tests on 61 crystals, our DFT code and VASP agreed within 0.05 eV on a centre and 1 point on a share nine times in ten, but another choice of orbitals often changes a share by 10 to 60% of itself, and typically moves a centre by 0.1 eV, or by 0.3 for an early metal's d and 0.7 for a metal's p."}, "notes": ["Our DFT code projects the states on free atoms' orbitals, made orthogonal by Löwdin's method, and our own script averages over energy, so counts and shares are approximate.", "A shell's centre is the mean energy of the middle 80% of its filled states, over all its element's atoms, and its marks are the means around their 10% and 90% points. Its count includes its share of the bonds, so a formally empty shell has one too.", "Energies are from the Fermi level, and states are counted down to −12 eV. A shell may have gaps between its marks, so its centre is a mean and needn't be a level. Weight in a distant band can pull a mark far out, and the centre too.", "Densities of states are of both spins, and are converged to about 5%, except beside narrow peaks and in dips. Those at the Fermi level are averaged over about 0.1 eV, so beside a steep edge they take in its tail.", "These states are calculated without spin–orbit coupling, which would split Ir 5d."], "caution": "Some of these results are doubtful; see the notes after them.", "values": {"filled_shells": {"Rh 4d": {"electrons_per_atom": 8.9, "centre_eV": -1.96, "lower_mark_eV": -3.4, "upper_mark_eV": -0.9}, "Ir 5d": {"electrons_per_atom": 8.7, "centre_eV": -2.15, "lower_mark_eV": -3.6, "upper_mark_eV": -0.9}}, "states_at_the_fermi_level_per_eV_per_atom": 0.34, "mean_states_per_eV_per_atom_in_ranges_from_the_fermi_level": {"−1.5 to 0 eV": 0.9, "−0.3 to 0 eV": 0.24, "0 to 0.3 eV": 0.3, "0 to 1.5 eV": 0.33}, "shares_at_the_fermi_level_percent": {"Rh 4d": 24, "Ir 5d": 12, "the rest": 64}, "states_at_the_fermi_level_per_eV_per_atom_of_its_element": {"Rh 4d": 0.33, "Ir 5d": 0.34}}, "structure": {"cell": {"a": 6.326, "c": 6.256}, "sites": [["Mg", "2a", 0, 0, 0], ["Mg", "8f", 0.25, 0.25, 0.25], ["Rh", "4c", 0, 0.5, 0], ["Ir", "2b", 0, 0, 0.5]], "relaxed_in": "r²SCAN", "starting_structure": "a calculated one from the Alexandria database"}, "ground_state": {"method": "r²SCAN", "program": "our DFT code", "energy_above_hull_meV_per_atom": 59, "magnetic_order": "none"}, "notes_on_the_results": {"notes": ["Within 1.5 eV of the Fermi level the density of states, per eV and atom and averaged over about 0.1 eV, is highest (1.93) at −1.05 eV. It stays above half of that from −2.03 to −0.83 eV, which reaches beyond those 1.5 eV. Within 1.5 eV of the Fermi level it is lowest (0.17) at −0.25 eV.", "The rest of the states lies in shells that aren't named, such as most elements' outer s, or in no orbital, as between the atoms. At the Fermi level it is so large that the named shells are a poor description. Most metals' empty p shells aren't projected on, so their neighbours' counts and shares take in part of that weight."]}, "run_times": {"this_property": ["Our DFT code, r²SCAN single point with density of states (8 atoms, 8×8×8 k-mesh, 15×15×15 k-mesh for the density of states): 12 s on 16 vCPUs (AMD EPYC)."]}}